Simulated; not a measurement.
{"formula": "Tl2SeO4", "space_group": "P2_12_12_1", "property": "orbital make-up of the electronic states", "method": {"name": "r²SCAN, with Löwdin's projections of the states", "program": "our DFT code", "known_error": "In our tests on 61 crystals, our DFT code and VASP agreed within 0.05 eV on a centre and 1 point on a share nine times in ten, but another choice of orbitals often changes a share by 10 to 60% of itself, and typically moves a centre by 0.1 eV, or by 0.3 for an early metal's d and 0.7 for a metal's p."}, "notes": ["Our DFT code projects the states on free atoms' orbitals, made orthogonal by Löwdin's method, and our own script averages over energy, so counts and shares are approximate.", "A shell's centre is the mean energy of the middle 80% of its filled states, over all its element's atoms, and its marks are the means around their 10% and 90% points. Its count includes its share of the bonds, so a formally empty shell has one too.", "What a shell has below the lowest energy that is counted, as in the 2s bands of N, O and F, is left out, so its count can be short.", "Energies are from the valence-band top, and states are counted down to −12 eV, or −17 for Tl 6s. A shell may have gaps between its marks, so its centre is a mean and needn't be a level. Weight in a distant band can pull a mark far out, and the centre too.", "The shares of the highest filled and the lowest empty state are means over any states that are degenerate with them. Those within 0.3 eV can differ, since a flatter band nearby can outweigh that state.", "The rest of the states lies in shells that aren't named, such as most elements' outer s, or in no orbital, as between the atoms.", "These states are calculated without spin–orbit coupling, which would split Se 4p and Tl 6p.", "The remaining notes are on the crystal's structure and ground state.", "The gap in r²SCAN is typically 20 to 30% too narrow, by our tests.", "With spin–orbit coupling a gap in r²SCAN is usually too narrow, so it needn't be nearer the real one than the gap without."], "caution": "The crystal's structure or ground state is in some doubt; see the notes after the results.", "values": {"filled_shells": {"Tl 6s": {"electrons_per_atom": 1.9, "centre_eV": -2.29, "lower_mark_eV": -4.6, "upper_mark_eV": -0.2}, "Tl 6p": {"electrons_per_atom": 0.5, "centre_eV": -2.89, "lower_mark_eV": -6.7, "upper_mark_eV": -0.7}, "Se 4p": {"electrons_per_atom": 1.4, "centre_eV": -5.42, "lower_mark_eV": -5.8, "upper_mark_eV": -3.9}, "O 2p": {"electrons_per_atom": 4.8, "centre_eV": -2.32, "lower_mark_eV": -5.9, "upper_mark_eV": -0.5}}, "shares_within_0.3_eV_of_the_valence_band_top_percent": {"O 2p": 62, "Tl 6s": 34, "Tl 6p": 2, "the rest": 2}, "shares_within_0.3_eV_of_the_conduction_band_bottom_percent": {"Tl 6p": 64, "O 2p": 15, "Tl 6s": 3, "Se 4p": 1, "the rest": 17}, "shares_of_the_highest_filled_state_percent": {"O 2p": 64, "Tl 6s": 32, "Tl 6p": 1, "the rest": 2}, "shares_of_the_lowest_empty_state_percent": {"Tl 6p": 68, "O 2p": 14, "Se 4p": 1, "the rest": 17}}, "structure": {"cell": {"a": 6.325, "b": 7.905, "c": 10.629}, "sites": [["Tl", "4a", 0.0256, 0.0768, 0.0801], ["Tl", "4a", 0.0262, 0.2431, 0.7148], ["Se", "4a", 0.0095, 0.5461, 0.0843], ["O", "4a", 0.0513, 0.9487, 0.5492], ["O", "4a", 0.0781, 0.7429, 0.0519], ["O", "4a", 0.1976, 0.0378, 0.3207], ["O", "4a", 0.2102, 0.4501, 0.1532]], "relaxed_in": "r²SCAN", "starting_structure": "a calculated one from the Materials Project"}, "ground_state": {"method": "r²SCAN", "program": "our DFT code", "energy_above_hull_meV_per_atom": 0, "magnetic_order": "none"}, "notes_on_the_results": {"notes": ["The remaining notes are on the crystal's structure and ground state.", "The ground state's band edges weren't searched for again with spin–orbit coupling, so its gap with that may be too wide."]}, "run_times": {"this_property": ["Our DFT code, r²SCAN single point with density of states (28 atoms, 48 k-points, 378-point k-mesh for the density of states): 1.7 min on 16 vCPUs (AMD EPYC)."]}}